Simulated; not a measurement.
{"formula": "SrCaCuGa", "space_group": "Amm2", "property": "relaxed structure and formation energy", "method": {"name": "r²SCAN", "program": "dft", "known_error": "On alloys and other crystals with few anions or none in our tests, it missed measured formation enthalpies by 0.05 eV per atom and volumes by 1.5% on average. Its competing phases and elements may have used any of our builds. Put on one zero, their energies agreed within 0.13 meV per atom in nine of ten, but about one magnetic run in fifty ended in another state."}, "notes": ["A learned potential took the relaxation's first steps, and DFT finished it. No distortion of lower symmetry was looked for, except any that an order of spins or orbitals brings, so the crystal may be unstable against one.", "The hull is built from a list of measured and predicted phases of these elements, in the same method. Most of those were relaxed by a learned potential and then loosely by DFT, which in a few left the potential's cell as it was.", "In our tests the cohesive energies of 22 transition metals missed by 0.4 eV per atom on average, and a compound carries its elements' errors in proportion.", "The states at the Fermi level are averaged over about 0.1 eV.", "The formation energy is relative to fcc Sr (ferromagnetic in r²SCAN, unlike the real metal; the moments lower that metal by about 8 meV per Sr atom), fcc Ca, fcc Cu and α-Ga.", "Our list of phases has no other structure of this formula, so none was compared."], "values": {"formation_energy_eV_per_atom": -0.27, "energy_above_hull_meV_per_atom": 47, "cohesive_energy_eV_per_atom": 2.92, "band_gap_eV": 0.0, "states_at_fermi_level_per_eV_per_atom": 0.7, "unenhanced_sommerfeld_coefficient_mJ_per_K2_per_mol_of_atoms": 1.65, "density_g_per_cm3": 3.94, "volume_Å3_per_atom": 27.52, "magnetic_order": "none", "dimensions_of_bonding": 3, "is_polar": true, "nearest_neighbours_Å": {"Cu–Ga": 2.4, "Ca–Ga": 3.08, "Sr–Cu": 3.13}, "neighbours": {"Sr": "3 Cu (1 at 3.13 and 2 at 3.18 Å), 4 Ga at 3.44 Å and 6 Ca (2 at 3.76 and 4 at 3.91 Å)", "Ca": "3 Ga (2 at 3.08 and 1 at 3.29 Å), 4 Cu at 3.39 Å and 6 Sr (2 at 3.76 and 4 at 3.91 Å)", "Cu": "2 Ga at 2.40 Å (132° apart), 3 Sr (1 at 3.13 and 2 at 3.18 Å) and 4 Ca at 3.39 Å", "Ga": "2 Cu at 2.40 Å (132° apart), 3 Ca (2 at 3.08 and 1 at 3.29 Å) and 4 Sr at 3.44 Å"}, "lowest_mixture_of_other_formulas": [{"formula": "Ca2Cu2Ga", "space_group": "Immm", "share_of_atoms": 0.386, "formation_energy_eV_per_atom": -0.297, "structure_is_from": "the Materials Project"}, {"formula": "Sr8Ga7", "space_group": "P2_13", "share_of_atoms": 0.29, "formation_energy_eV_per_atom": -0.481, "structure_is_from": "the Materials Project"}, {"formula": "SrCu", "space_group": "P6_3/mmc", "share_of_atoms": 0.191, "formation_energy_eV_per_atom": -0.076, "structure_is_from": "the Materials Project"}, {"formula": "Ca28Ga11", "space_group": "Imm2", "share_of_atoms": 0.133, "formation_energy_eV_per_atom": -0.362, "structure_is_from": "the Materials Project"}], "energy_above_that_mixture_meV_per_atom": 47}, "structure": {"cell": {"a": 4.395, "b": 4.794, "c": 10.447}, "sites": [["Sr", "2a", 0, 0, 0], ["Ca", "2b", 0.5, 0, 0.2918], ["Cu", "2a", 0, 0, 0.7], ["Ga", "2b", 0.5, 0, 0.6067]], "relaxed_in": "r²SCAN", "before_relaxation": {"source": "a calculated one from the Alexandria database", "space_group": "Amm2", "cell": {"a": 4.425, "b": 4.676, "c": 10.819}, "sites": [["Sr", "2a", 0, 0, 0], ["Ca", "2b", 0.5, 0, 0.2893], ["Cu", "2a", 0, 0, 0.7028], ["Ga", "2b", 0.5, 0, 0.6003]]}}, "notes_on_the_results": {"notes": ["No moments survive from a start with parallel spins. The first, coarse run had moments, which died in the relaxation."]}, "run_times": {"relaxation_and_ground_state": ["The learned potential PET-MAD, first guess at the structure, which DFT may not use (4 atoms): 15 s on 4 vCPUs (AMD EPYC).", "r²SCAN single point, 3 runs (4 atoms): from 8 s (336 k-points, light settings) to 15 s (336 k-points, spin-polarised, light settings) on 4 vCPUs, summing to 35 s.", "r²SCAN relaxation, 3 runs (4 atoms): from 14 s (420 k-points, spin-polarised, 6 steps) to 40 s (2,000 k-points, 9 steps) on 16 vCPUs (AMD EPYC), summing to 77 s.", "r²SCAN single point with band energies (4 atoms, 420 k-points, bands at 335 k-points): 24 s on 4 vCPUs (AMD EPYC).", "Together these used 25 vCPU-minutes."]}}